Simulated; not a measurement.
{"formula": "AgCuGa2Te2Se2", "space_group": "C2", "property": "self-trapping of a carrier as a small polaron", "of": {"carrier": "electron"}, "method": {"name": "r²SCAN+rVV10 supercell at one k-point, searched from several distortions in PBEsol, with the carrier's self-interaction avoided by taking its energy from an orbital of the distorted, neutral cell and its forces from a run with a twentieth of it", "program": "VASP 6.6.1, with our DFT code for the permittivities", "known_error": "In 34 cases in oxides and halides, of which only three were free holes, it agreed with measurement on whether a carrier traps itself."}, "notes": ["A starting distortion around a single atom was calculated for Ga, and for no other element.", "Only a few of the crystal's bonds and sites were distorted, so a trap elsewhere isn't ruled out.", "The values leave out spin–orbit coupling.", "The remaining notes are on the crystal's structure and ground state.", "r²SCAN+rVV10 puts Cu's and Ag's filled d levels too high, so such a compound's gap is typically 0.6 to 1.1 eV too narrow, and can close.", "With spin–orbit coupling a gap in r²SCAN+rVV10 is usually too narrow, so it needn't be nearer the real one than the gap without."], "values": {"trapping_energy_eV": 0.0}, "structure": {"cell": {"a": 8.38, "b": 11.56, "c": 5.911, "beta": 134.21}, "sites": [["Ag", "2a", 0, 0, 0], ["Cu", "2b", 0, 0.7792, 0.5], ["Ga", "2a", 0, 0.5096, 0], ["Ga", "2b", 0, 0.2717, 0.5], ["Te", "4c", 0.2378, 0.6477, 0.9853], ["Se", "4c", 0.2315, 0.3855, 0.466]], "relaxed_in": "r²SCAN+rVV10", "starting_structure": "a calculated one from the Materials Project"}, "ground_state": {"method": "r²SCAN+rVV10", "program": "our DFT code", "energy_above_hull_meV_per_atom": 34, "magnetic_order": "none"}, "notes_on_the_results": {"notes": ["The supercell has 48 atoms, and its images lie 11.1 Å apart. In that cell, at one mean-value k-point, away from Γ, VASP relaxed three starting distortions with PBEsol, in which none bound the electron, and then the likeliest of them with r²SCAN+rVV10. In r²SCAN+rVV10, at that k-point, the undistorted cell's lowest empty orbital is 31% on Ga, 29% on Se, 23% on Te, 12% on Cu and 5% on Ag, counting only what lies within spheres about the atoms, which would miss much of it if it is s-like.", "No self-trapped electron was found. From the likeliest starting structure it spread too far to count as localised in both functionals, even when the forces that it exerts on the atoms were artificially increased. So the trapping energy is given as 0. A large polaron, wider than the cell, isn't ruled out."]}, "run_times": {"this_property": ["Our DFT code, r²SCAN single point, 2 runs (8 atoms): 11 s (48 k-points) and 45 s (200 k-points) on 4 vCPUs (Intel Xeon).", "Our DFT code, r²SCAN single point with band energies, 2 runs (8 atoms, 120 k-points): 23 s (bands at 5 k-points) and 39 s (bands at 180 k-points) on 4 vCPUs.", "Our DFT code, r²SCAN DFPT Γ-point phonons, permittivity and Born charges with their ground state (8 atoms, 200 k-points, further k-points of its own for the field's response): 2.9 min on 16 vCPUs (AMD EPYC).", "pydefect, finite-size charge corrections: 2 s on 4 vCPUs (AMD EPYC)."]}}